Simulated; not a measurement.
{"formula": "Sc5Co2Au", "space_group": "I4/mcm", "property": "Bader charges", "method": {"name": "r²SCAN, with Bader's analysis of the density", "program": "our DFT code", "known_error": "In our tests on over 100 crystals, our DFT code's and VASP's mean charges of an element differed by 0.01 e in the median, and by about 0.3 e at most, in perchlorates, where our DFT code's match a calculation with all the electrons."}, "notes": ["Sites are numbered by element in the order of the structure's list, and are given only where an element's atoms differ by 0.05 e or more.", "A Bader charge is not an oxidation state: in a salt it's usually smaller, and in an alloy it also counts how the atoms share the space.", "Our own script averages the atoms' charges, and gives any maximum of the density on a bond between two like atoms of a non-metal or metalloid to those atoms.", "Electrons between the atoms, as in an electride, count as an atom's unless the density has a maximum there.", "The values leave out spin–orbit coupling.", "The remaining notes are on the crystal's structure and ground state.", "r²SCAN puts the magnetic metals Cr, Fe and Co too low in energy beside many of their compounds, so one that has been made can seem unstable, most of all where that element is among its competing phases."], "structure": {"cell": {"a": 6.855, "c": 12.868}, "sites": [["Sc", "4c", 0, 0, 0], ["Sc", "16l", 0.1729, 0.6729, 0.1378], ["Co", "8h", 0.3798, 0.8798, 0], ["Au", "4a", 0, 0, 0.25]], "relaxed_in": "r²SCAN", "starting_structure": "a calculated one from the Alexandria database"}, "values": {"mean_charges_e": {"Sc": 1.4, "Co": -2.05, "Au": -2.89}, "charges_of_unlike_sites_e": {"Sc1": 1.34, "Sc2": 1.41}, "mean_basin_volumes_Å3": {"Sc": 12.8, "Co": 24.4, "Au": 38.6}}, "ground_state": {"method": "r²SCAN", "program": "our DFT code", "energy_above_hull_meV_per_atom": 60, "magnetic_order": "none"}, "run_times": {"this_property": ["Our DFT code, r²SCAN single point with Bader charges (16 atoms, 288 k-points): 50 s on 4 vCPUs (AMD EPYC)."]}}